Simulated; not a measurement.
{"formula": "BaLa14Y", "space_group": "Amm2", "property": "plasma frequency and Fermi velocity", "method": {"name": "r²SCAN", "program": "The DFT code and BoltzTraP2 26.3.1", "known_error": "In our tests on 28 metals, its plasma frequencies missed the measured ones by 13% in the median and were mostly too high, most of all in the magnets Fe and FeSn, at 1.7 and 2.6 times the measured."}, "notes": ["BoltzTraP2 interpolated the bands from 5539 irreducible k-points. The sums over the Fermi surface are at 300 K, without spin–orbit coupling. The plasma frequency is Drude's, unscreened. All electrons are taken to have one mean free path λ, which isn't calculated. Correlations that make electrons heavier are left out.", "These are the figures of the magnetic order that is given, and can change much with that order.", "The remaining notes are on the crystal's structure and ground state.", "r²SCAN can give a metal moments that are too large, or that the real one lacks, and can choose the wrong order."], "values": {"plasma_frequency_eV": 2.3, "rms_fermi_velocity_1e5_m_per_s": 2.77, "resistivity_times_mean_free_path_1e-16_ohm_m2": 28.4, "lowest_plasma_frequency_eV": 1.91, "highest_plasma_frequency_eV": 2.48, "resistivity_times_mean_free_path_along_best_axis_1e-16_ohm_m2": 24.1, "resistivity_times_mean_free_path_along_worst_axis_1e-16_ohm_m2": 42.1}, "structure": {"cell": {"a": 12.185, "b": 7.708, "c": 13.306}, "sites": [["Ba", "2a", 0, 0, 0], ["La", "2b", 0.5, 0, -0.0002], ["La", "2b", 0.5, 0, 0.5009], ["La", "4c", 0.2475, 0, 0.6655], ["La", "4c", 0.2549, 0, 0.1711], ["La", "4d", 0, 0.2495, 0.2466], ["La", "4e", 0.5, 0.2485, 0.7502], ["La", "8f", 0.2524, 0.2417, 0.4149], ["Y", "2a", 0, 0, 0.4989]], "relaxed_in": "r²SCAN", "starting_structure": "a calculated one from the Alexandria database"}, "ground_state": {"method": "r²SCAN", "program": "dft", "energy_above_hull_meV_per_atom": 38, "magnetic_order": "antiferromagnetic"}, "notes_on_the_results": {"notes": ["The plasma frequency is 2.48 eV along c, 2.46 along b and 1.91 along a, with a root mean square of 2.30. On their own k-mesh, these sums have 1.03 states per eV and atom at the Fermi level.", "The resistivity times λ is 24.1 × 10⁻¹⁶ Ω m² along c, 24.8 along b and 42.1 along a, with a harmonic mean of 28.4."]}, "run_times": {"this_property": ["r²SCAN single point with band energies, 23 runs (16 atoms, 360 k-points, spin-polarised): from 10 min (bands at 277 k-points) to 34 min (bands at 616 k-points) on 16 vCPUs, summing to 7.9 h.", "BoltzTraP2, band interpolation and Boltzmann transport, 5 runs (16 atoms): from 4 s (32 bands, 39 irreducible k-points) to 27 s (34 bands, 1,957 irreducible k-points) on 4 vCPUs, summing to 47 s.", "BoltzTraP2, band interpolation and Boltzmann transport (16 atoms, 34 bands, 5,539 irreducible k-points): 83 s on 32 vCPUs (AMD EPYC).", "Together these used 127 vCPU-hours."]}}